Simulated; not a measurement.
{"formula": "YNbGe", "space_group": "P4/nmm", "property": "electric field gradients and quadrupole couplings", "method": {"name": "r²SCAN", "program": "dft", "known_error": "In our tests on 74 crystals, none a known magnet or with a U, 83 quadrupole couplings lay typically 10% from the measured ones, but small ones can be far off, and in four salts with nearly degenerate d orbitals Fe's Mössbauer splittings were mostly 1.6 to 3 times too large."}, "notes": ["The gradients are for atoms at rest. Vzz is the tensor's principal value of largest size. A coupling is the size of eQVzz/h, for the isotope's tabulated quadrupole moment Q (Stone, IAEA, INDC(NDS)-0833, 2021).", "The gradients are those of the magnetic state, whose order, uneven filling of the orbitals or slight distortion can give a site a gradient or an asymmetry that the structure's symmetry forbids. Where it makes a site's atoms differ, the largest is given. An NQR line leaves out the hyperfine field of that order, which would split it.", "The remaining notes are on the crystal's structure and ground state.", "r²SCAN can give a metal moments that are too large, or that the real one lacks, and can choose the wrong order."], "caution": "Some of these results are doubtful; see the notes after them.", "structure": {"origin_choice": 2, "cell": {"a": 4.015, "c": 7.903}, "sites": [["Y", "2c", 0.25, 0.25, 0.353], ["Nb", "2a", 0.75, 0.25, 0], ["Ge", "2c", 0.25, 0.25, 0.758]], "relaxed_in": "r²SCAN", "starting_structure": "a calculated one from the Open Quantum Materials Database"}, "values": {"sites": {"Y": {"Vzz_1e21_V_per_m2": -3.4, "asymmetry": 0.0}, "Nb": {"Vzz_1e21_V_per_m2": 1.39, "asymmetry": 0.0, "Vzz_axis": "along c", "isotope": "93Nb", "quadrupole_coupling_size_MHz": 10.7, "highest_NQR_line_MHz": 1.79}, "Ge": {"Vzz_1e21_V_per_m2": -0.36, "asymmetry": 0.0, "isotope": "73Ge", "quadrupole_coupling_size_MHz": 1.73, "highest_NQR_line_MHz": 0.288}}}, "ground_state": {"method": "r²SCAN", "program": "dft", "energy_above_hull_meV_per_atom": 0, "magnetic_order": "ferromagnetic"}, "notes_on_the_results": {"notes": ["At Nb, a coarser mesh of k-points changes the gradient by 6%.", "By Löwdin's projections, Nb's d orbitals hold 4.31 electrons, and dxy + dx²−y² − (dxz + dyz)/2 − dz² is +0.14, with z along the axis of Vzz. These counts move charge from anions to cations, so they compare only between sites with like neighbours, and to about 0.03 electron. A positive imbalance makes Vzz more positive, but uneven p orbitals, which aren't counted, often outweigh it.", "At Y and Ge, a coarser mesh of k-points may change the gradient by up to a quarter, or by 0.04 × 10²¹ V/m² where it is small."]}, "run_times": {"this_property": ["r²SCAN single point with electric field gradients, 2 runs (6 atoms, spin-polarised): 31 s (1,440 k-points) and 43 s (3,150 k-points) on 16 vCPUs (AMD EPYC).", "r²SCAN single point (6 atoms, 648 k-points, spin-polarised): 48 s on 4 vCPUs (AMD EPYC).", "Together these used 23 vCPU-minutes."]}}